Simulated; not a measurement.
{"formula": "La3IrIn3Ge2", "space_group": "P-62m", "property": "optical response and colour of a metal", "method": {"name": "r²SCAN", "program": "dft", "known_error": "In our tests on 21 metals, its reflectance near 633 nm missed the measured one by 4 percentage points in the median, but by 19 to 28 in copper, TiN and AuAl₂, and in an earlier test by 38 in VN."}, "notes": ["The spectrum is that of independent particles, without local fields or spin–orbit coupling. The free electrons' damping isn't calculated, but taken as 0.1 eV. The transitions between bands are smeared by 0.1 eV, and their lifetimes, which would smooth peaks and dips, are left out.", "A reflectance is a flat surface's at normal incidence, and the colour is that of its mirror reflection in daylight. They and ε are means over polarisations. The film is free-standing and has that mean ε, and the sunlight is AM1.5G. The sphere is far smaller than the wavelength, and a value for a range is a mean over photon energy. The dip is the lowest clear local minimum from 390 to 750 nm, and its place is only rough.", "r²SCAN misplaces the f levels of La, so the transitions from or to them are unreliable.", "The lowest plasmon is taken as the first energy at which ε₁ rises through zero with an ε₂ under 2, or under 5 if that zero is sharp. The strongest peak of energy loss can lie far higher. Over 8 eV ε₁ often grazes zero, so the plasmon can be many eV wide, and another zero could have counted. Its energy hasn't been tested against measurement."], "structure": {"cell": {"a": 7.542, "c": 4.496}, "sites": [["La", "3f", 0.4039, 0, 0], ["Ir", "1a", 0, 0, 0], ["In", "3g", 0.7649, 0, 0.5], ["Ge", "2d", "1/3", "2/3", 0.5]], "relaxed_in": "r²SCAN", "starting_structure": "a calculated one from the Alexandria database"}, "values": {"unscreened_plasma_energy_of_free_electrons_eV": 2.37, "least_unscreened_plasma_energy_over_polarisations_eV": 2.03, "polarisation_of_plasmon_and_onset": "along c", "lowest_plasmon_eV": 13.18, "interband_onset_eV": null, "reflectance_percent": {"450 nm": 53, "550 nm": 50, "633 nm": 51, "650 nm": 52}, "permittivity_at_633_nm": {"ε1": 7.1, "ε2": 23}, "dip_in_reflectance": {"wavelength_nm": 580, "reflectance_percent": 48}, "interband_ε2": {"0.5 eV": 11, "0.75 eV": 7.5, "1 eV": 16, "1.25 eV": 22, "1.5 eV": 32, "2 eV": 22, "3 eV": 20, "5 eV": 7.3}, "colour_CIELAB": {"L*": 76, "a*": 1, "b*": -2, "C*": 3}, "sunlight_absorbed_by_an_opaque_piece_percent": 49, "daylight_through_a_10_nm_film_percent": 21, "width_of_hyperbolic_range_eV": 0.0, "absorption_of_a_small_sphere_in_water_um2_per_um3": {"400 to 700 nm": 10, "700 to 1350 nm": 3.0}, "mean_interband_ε2_from_800_to_2500_nm": 17}, "ground_state": {"method": "r²SCAN", "program": "dft", "energy_above_hull_meV_per_atom": 0, "magnetic_order": "none"}, "notes_on_the_results": {"notes": ["The free electrons' plasma energy is 2.37 eV (2.0 across c and 2.9 along c). The plasmon is given for light polarised along c, where the crystal conducts best. That polarisation's ε₁ first rises through zero at 0.55 eV, but with an ε₂ of 6.0 that is too damped to count as a plasmon. The lowest zero that is sharp, or has little loss, is the plasmon at 13.18 eV.", "Up to 8 eV, the mean ε₂ of the transitions between bands has a local peak of 32 at 1.6 eV. For light polarised along c, the ε₂ of the transitions between bands is already over 1 at 0.3 eV, the lowest energy that is looked at, so no onset is given. A clear window, in which it stays under 1 just above the plasmon, is looked for only where the plasmon lies under 5 eV.", "At 633 nm, by axis, ε is 7.9 + 28i across c and 5.4 + 13i along c. Depending on the polarisation, it reflects 56% across c and 42% along c, a contrast of 14 points.", "The absorption of a small sphere of it in water has no strong, clear peak between 0.5 and 5 eV, but rises to 69 μm² per μm³ by 5 eV. The sphere's plasmon needs ε₁ near −3.5 and a small ε₂.", "From 0.35 eV to 0.55 eV, ε₁ is negative for one polarisation and positive for another, and that is the widest of several such stretches. But to count as hyperbolic it has to be larger in size than ε₂ in both, and no such range is 0.05 eV wide. Within that stretch it comes nearest at 0.51 eV, where ε is 14 + 19i across c and −5.5 + 7.2i along c."]}, "run_times": {"this_property": ["r²SCAN single point with independent-particle optics (9 atoms, 360 k-points, 164 bands, k·p interpolation between the k-points): 2.1 min on 4 vCPUs (AMD EPYC)."]}}